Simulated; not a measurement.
{"step": "AlH(CH3)* → Al(CH3)* + H*", "face": "IrAl(110)", "about": "Part of a network of reactions for the thermal atomic layer deposition of IrAl on itself. The slab was cut from the crystal at rev-vdW-DF2's lattice (a = 3.006 Å), and is 6.5 Å thick, with its lowest 50% of atoms held and Al and Ir outermost. In rev-vdW-DF2 it had the lowest surface energy, by only 1 to 3%, of 8 endings of 5 low-index faces that aren't polar, each in its smallest cell, at chemical potentials midway between those of the film's equilibria with its two neighbouring solids. In rev-vdW-DF2's tests of this slab with Cl, CO and an adatom, a finer k-mesh than the energies' moved an energy of adsorption by up to 0.04 eV (2.2%), a wider cell (where the site was the same) by 0.02 eV (1.0%), and more held layers by 0.08 eV (4.1%), where the percentages are of those energies' mean size.", "method": "Plane-wave PAW DFT in our DFT code. rev-vdW-DF2 made the structures and vibrations, from starts that learned potentials proposed, and r²SCAN+rVV10, optB88-vdW and RPBE are single points on those structures. optB88-vdW is close kin to rev-vdW-DF2, so their agreement shows little, and RPBE has no dispersion, so it binds large fragments too weakly. A star marks what is adsorbed. Each fragment is alone in its cell on a clean face, where a film that grows is crowded and rough. Energies are electronic, with no zero-point energy unless they say so. The slab is Al32Ir32, with its lowest 32 atoms held, in a cell of 1.02 nm² by 25 Å, with a dipole correction. Its k-mesh is 2×2 shifted for structures and 3×3 for energies, which are extrapolated from a Gaussian smearing of 0.2 eV. Each energy had a search for lower electronic states. rev-vdW-DF2's also tested for a magnet, and the other methods have spin only where it found one. Wavenumbers are with the slab held still, so by the reduced mass the stretch of a bond to one of its atoms is too low, by up to about half where that atom is much the lighter. Reactants and products are each at their lowest found, and apart, from runs that aren't among those timed here. Atoms count as bonded within 1.22 times the sum of their covalent radii plus 0.1 Å, and hollows of different stacking aren't told apart.", "search": "The learned potential PET-MAD began 18 scans and 40 guesses with the bonds half made, and refined the lowest, which it also tried at 24 other places. Another learned potential climbed from 32 copies of the lowest tops. DFT tried 1 of the lowest paths, and a lower one may exist. Moves between sites and conformers are taken to be faster than the step. One calculator jumped between all these structures, which is the likely cause of any warning on its trajectory's energy.", "known_errors": ["Against 15 barriers of small molecules on Ru, Rh, Ir and NiAl, derived from measurements (three are those of functionals that match molecular beams, one of them RPBE), the mean absolute error was 0.41 eV (46% of the mean size) in rev-vdW-DF2, 0.50 (55%) in r²SCAN+rVV10, 0.35 (39%) in optB88-vdW and 0.16 (18%) in RPBE. On average rev-vdW-DF2 put the 7 from the gas 0.56 eV (77%) too low, the 5 splittings on the surface 0.29 eV (31%) too low and the 3 recombinations 0.28 eV (22%) too high. In rev-vdW-DF2, 29 differences between them of over 0.2 eV (0.87 on average) were 58% off, and 86% had the right sign. So rev-vdW-DF2 missed our pass mark (0.2 eV and 25%, with differences under 50% off and 85% right in sign). RPBE met it. Trends between faces are barely tested. No measured case had a halogen, a precursor or a large ligand, or was on Mo or a silicide.", "In all 26 whole reactions that were checked against tabulated enthalpies (of metal halides, carbonyls and RuO₄), all four methods put the way from the gaseous precursor to the film too far uphill, by a mean 1.6 to 1.9 eV a molecule (47% to 57% of the mean size). Their spread doesn't show this error, and how it's shared among the steps is unknown.", "A random 162 steps were searched again on PET-MAD alone, about three times as hard and from another seed. In rev-vdW-DF2 its top was over 0.1 eV lower (about 14% of a typical barrier) in 24, and that much higher in 11. Only 10 of the lower ones were converged saddles that lead to the products, and those were at most 0.5 eV lower.", "As a test of the program alone, VASP made r²SCAN+rVV10 single points on the same structures for 1099 steps of smaller fragments without spin. Its barriers differed from our DFT code's by a mean 0.004 eV (0.6% of their mean size), and by at most 0.03."], "outcome": "The top is a saddle that was converged on DFT's forces, with a negative curvature along its mode. DFT relaxations from its two sides gave the structures before and after it. Those could stop at 0.05 eV/Å, so either may be a shelf and no true minimum. The Al–H distance is already 2.13 Å in the minimum before this saddle, as such a bond is stretched in the reactant too.", "top_above_the_reactants_eV": {"rev-vdW-DF2": 0.15, "r²SCAN+rVV10": 0.18, "optB88-vdW": 0.18, "RPBE": 0.16, "range": "0.03 eV, 18% of their mean size (0.03 eV without RPBE)"}, "reaction_energy_eV": {"rev-vdW-DF2": -0.08, "r²SCAN+rVV10": -0.05, "optB88-vdW": -0.09, "RPBE": -0.07, "range": "0.04 eV, of values near zero (0.04 eV without RPBE)", "signs": "agree"}, "rates": {"about": "By transition-state theory, at kT/h over the highest in free energy of the top and the two sides, with no tunnelling, diffusion or count of equivalent paths. Where two fragments meet, a constant is per site, and is to be multiplied by both coverages. The adsorbate's atoms vibrate harmonically on a rigid slab, with imaginary modes and those under 50 cm⁻¹ raised to that, which understates the entropy of what is loosely bound.", "°C": [200, 300, 400], "forward": {"rev-vdW-DF2_zero_point_change_to_the_top_eV": -0.06, "rev-vdW-DF2_prefactor_over_the_top_at_300_°C_per_s": "1.0e+13", "log10_rate_constant_per_s": {"rev-vdW-DF2": [12.0, 12.2, 12.4], "r²SCAN+rVV10": [11.8, 12.0, 12.2], "optB88-vdW": [11.7, 12.0, 12.2], "RPBE": [11.9, 12.1, 12.3], "range": [0.3, 0.2, 0.2], "range_without_RPBE": [0.3, 0.2, 0.2]}}, "backward": {"rev-vdW-DF2_zero_point_change_to_the_top_eV": -0.05, "rev-vdW-DF2_prefactor_over_the_top_at_300_°C_per_s": "4.5e+12", "log10_rate_constant_per_s": {"rev-vdW-DF2": [10.6, 11.0, 11.3], "r²SCAN+rVV10": [10.7, 11.1, 11.4], "optB88-vdW": [10.3, 10.7, 11.1], "RPBE": [10.6, 11.0, 11.3], "range": [0.4, 0.4, 0.3], "range_without_RPBE": [0.4, 0.4, 0.3]}}}, "in_rev-vdW-DF2": {"apart": {"AlH(CH3)*": "Al to 2 Al and 2 Ir; H to 1 Ir", "Al(CH3)*": "Al to 2 Al and 2 Ir", "H*": "H to 1 Ir"}, "along_the_path": {"before": {"eV_against_the_top_on_the_structures_mesh": -0.17, "parting_Al1–H6_Å": 2.13, "bonded": "Al to 2 Al and 2 Ir; H to 1 Ir"}, "top": {"eV_against_the_top_on_the_structures_mesh": 0.0, "parting_Al1–H6_Å": 2.97, "bonded": "Al to 2 Al and 2 Ir; H to 1 Ir"}, "after": {"eV_against_the_top_on_the_structures_mesh": -0.01, "parting_Al1–H6_Å": 3.18, "bonded": "Al to 2 Al and 2 Ir; H to 2 Ir"}}, "at_the_top": {"bonds_to_the_slab_Å": {"Al1–Ir(s)": [2.44, 2.5], "Al1–Al(s)": [2.92, 2.93], "H6–Ir(s)": [1.7]}, "own_bonds_Å": {"Al1–C2": 1.95, "C2–H3": 1.1, "C2–H4": 1.1, "C2–H5": 1.1}, "bader_charge_e": 1.11, "bader_charges_e": {"Al1": 1.95, "C2": -0.74, "H3": 0.02, "H4": 0.01, "H5": 0.02, "H6": -0.14}, "work_function_eV": {"clean": 5.22, "with_it": 4.78}, "d_band_centre_of_the_bonded_atoms_when_clean_eV": -1.69, "largest_move_of_a_slab_atom_Å": 0.19, "wavenumbers_cm-1": "348i 25 59 86 155 196 202 263 621 643 660 1171 1392 1394 1614 2935 3010 3023", "structure_Å": "Al1 0.00 0.00 1.84; C2 -0.07 -0.03 3.78; H3 -0.04 -1.06 4.16; H4 -1.01 0.43 4.13; H5 0.76 0.53 4.23; H6 -1.76 -2.27 1.08; Al(s) -1.84 1.21 -0.09; Al(s) 1.75 -1.33 -0.09; Ir(s) 0.80 1.14 -0.16; Ir(s) -0.93 -1.33 -0.07"}}, "doubts": ["Some of these results are doubtful; see the notes after them."], "notes_on_the_results": {"doubts": ["AlH(CH3)* is 0.80 eV higher in rev-vdW-DF2 in the lowest pose found with no bond past the usual limit."]}, "run_times": ["a search for a fragment's poses with the learned potential PET-MAD (70 atoms): 98 s on 16 vCPUs (AMD EPYC).", "a search for a step's saddles with the learned potential PET-MAD (70 atoms): 836 s on 16 vCPUs (Intel Xeon).", "rev-vdW-DF2 search for a saddle and its ends in our DFT code, with the learned potential PET-MAD choosing the steps, 2 runs (70 atoms): 109 to 610 s each on 16 vCPUs (AMD EPYC, Intel Xeon).", "rev-vdW-DF2 relaxation of a slab in our DFT code (64 atoms): 18 s on 16 vCPUs (AMD EPYC).", "rev-vdW-DF2 single point on a slab in our DFT code, with a search for lower electronic states, 3 runs (64 to 70 atoms): 13 to 589 s each on 16 vCPUs (AMD EPYC, Intel Xeon).", "r²SCAN+rVV10 single point on a slab in our DFT code, with a search for lower electronic states, 2 runs (64 to 70 atoms): 79 to 108 s each on 16 vCPUs (AMD EPYC).", "optB88-vdW single point on a slab in our DFT code, with a search for lower electronic states, 2 runs (64 to 70 atoms): 30 to 42 s each on 16 vCPUs (AMD EPYC).", "RPBE single point on a slab in our DFT code, with a search for lower electronic states, 2 runs (64 to 70 atoms): 19 to 33 s each on 16 vCPUs (AMD EPYC).", "searches for saddles and their ends with a learned potential, and not DFT (70 atoms): 11 s on one shared H100.", "rev-vdW-DF2 force constants of an adsorbate by finite differences in our DFT code (70 atoms): 915 s on 16 vCPUs (Intel Xeon)."]}